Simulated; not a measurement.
{"formula": "LiCaVO4", "space_group": "Cmcm", "property": "lattice thermal conductivity", "of": {"temperature_K": 600}, "method": {"name": "the phonons' Boltzmann equation with three-phonon, four-phonon and isotope scattering, and wave-like tunnelling between branches, on forces from r²SCAN", "program": "The DFT code, phono3py 4.13 and FourPhonon 1.3, with our own scripts for the force constants", "known_error": "In our tests near 300 K, some in PBEsol, crystals that were too anharmonic for this method or had imaginary modes came out at 0.3 to 4 times the measured value."}, "notes": ["The crystal is taken as perfectly ordered, and any mixing of its elements on one kind of site, as in a solid solution, would usually lower the conductivity, and greatly if their masses differ widely.", "An element's sites are numbered in the order in which the structure lists them.", "Wavevectors q are in the reciprocal axes of the conventional cell. After ≡ comes the shortest equivalent one.", "The remaining notes are on the crystal's structure and ground state.", "In a chromate or an alkali metal's vanadate, the gap in r²SCAN can be too wide, as four were by 15 to 23% in our tests."], "caution": "Some of these results are doubtful; see the notes after them.", "structure": {"cell": {"a": 5.996, "b": 9.018, "c": 6.597}, "sites": [["Li", "4c", 0, 0.3443, 0.25], ["Ca", "4a", 0, 0, 0], ["V", "4c", 0, 0.638, 0.25], ["O", "8f", 0, 0.2584, 0.536], ["O", "8g", 0.2268, 0.5182, 0.25]], "relaxed_in": "r²SCAN", "starting_structure": "a calculated one, made by putting other elements into a structure from the Materials Project or the Crystallography Open Database and relaxing it with the learned potential PET-OMat"}, "values": {"conductivity_W_per_m_K": null}, "ground_state": {"method": "r²SCAN", "program": "dft", "energy_above_hull_meV_per_atom": 19, "magnetic_order": "none"}, "notes_on_the_results": {"notes": ["The conductivity isn't settled, since at 600 K the calculated widths of its phonons are on average 9.1% of their frequencies, and we trust this perturbation theory only up to 8%. Without four-phonon scattering, whose calculated rates are unsure once they are so high, the mean width would be 5.5%. The fitted force constants give no imaginary phonon.", "The solution itself came to 2.83 W/(m K), as a mean over directions. That and the figures below may be far off, and count as no values. In our tests, crystals that were too anharmonic mostly came out at 0.4 to 0.9 times their measured conductivities, but CuI at 4 times. The force constants were fitted to the forces in 100 randomly displaced supercells, with Born charges found by perturbation theory with r²SCAN.", "By direction, the solution came to 3.10 W/(m K) along a, 2.43 along b and 2.95 along c.", "The heat capacity is 2.97 MJ/(m³ K). In displacements as large as classical thermal motion's, the cubic forces are 23% of the harmonic ones. The strongest bonds set that figure, which says little of a loosely held atom. Over all the modes, most of which carry little heat, the phonons' widths are on average 9.1% of their frequencies, and would be 5.5% without four-phonon scattering. Four-phonon collisions make 16% of the scattering of those that carry the heat.", "Half of the heat is carried by phonons below 77 cm⁻¹, and nine tenths below 240, in a spectrum that reaches 939 and whose widest gap runs from 486 to 755. Half is carried by free paths of over 8.2 nm, in modes that hold 1.2% of the heat capacity. Half is carried by phonons that are faster than 3.3 km/s, and half by those that live longer than 2.2 ps. These medians follow whichever modes still carry the heat, so more scattering can raise them.", "By frequency, in steps of 100 cm⁻¹ from zero, the shares of the heat are 64, 23, 5, 2, 1, 0, 0 and 1%, with 4% above 800. By branch, counted from the lowest at each wavevector, the first 6 carry 27, 25, 18, 6, 3 and 2%, and the other 36 together 19%.", "These are the 8 modes with the largest shares of the heat on this mesh of 630 wavevectors, each with its number of equivalent wavevectors, its frequency, speed and lifetime, and their joint share: branch 3 at q = (1/9, 0, 0), ×2, 47 cm⁻¹, 7.3 km/s, 9.4 ps, 2.6%; branch 3 at q = (1/9, 1/5, 0), ×4, 60 cm⁻¹, 6.1 km/s, 5.3 ps, 2.1%; branch 2 at q = (1/9, 1/5, 1/7), ×8, 52 cm⁻¹, 4.3 km/s, 5.8 ps, 2.1%; branch 3 at q = (0, 1/5, 0), ×2, 54 cm⁻¹, 7.0 km/s, 5.5 ps, 1.8%; branch 2 at q = (1/9, 1/5, 0), ×4, 44 cm⁻¹, 4.7 km/s, 7.2 ps, 1.7%; branch 3 at q = (1/9, 0, 1/7), ×4, 67 cm⁻¹, 6.7 km/s, 3.4 ps, 1.6%; branch 1 at q = (0, 1/5, 1/7), ×4, 35 cm⁻¹, 3.5 km/s, 12 ps, 1.6%; branch 1 at q = (0, 0, 1/7), ×2, 23 cm⁻¹, 3.3 km/s, 21 ps, 1.5%. The modes nearest Γ also stand for the longer waves that the mesh misses, so their shares, and those of the lowest frequencies, depend on the mesh. The four-phonon rates are sampled at random, so the lifetime and share of a mode that is scattered mostly that way can be far off.", "It would be 19% higher without four-phonon scattering, the same with one isotope of each element, and the same by relaxation times, which treat every collision as resisting the flow. Tunnelling between modes gives 22% of it, or 0.62 W/(m K), which is left out of the shares of the heat above. Our own correction for the longest sound waves, which phono3py's mesh samples poorly, gives 9% of the conductivity. In grains of 100 nm, whose walls scatter every phonon, it is 2.51 W/(m K), or 89% as much. That includes 0.62 W/(m K) of tunnelling, which was calculated again with the walls' scattering added to the modes' widths. Of the heat in those grains, tunnelling aside, half is carried below 86 cm⁻¹ and nine tenths below 275, and the lowest three branches carry 66%. With tunnelling, the conductivity within such a grain is 2.72 W/(m K) along a, 2.17 along b and 2.65 along c. Tunnelling isn't calculated again for the mean values without four-phonon scattering and with one isotope of each element, but is held at 0.62 W/(m K).", "By the fitted force constants, the lowest optical mode at Γ is 102 cm⁻¹, moving the atoms mostly along c, with 49% of its kinetic energy on O (49% on O1) and 42% on V; and the lowest mode of the waves that double the cell, at the zone-boundary point q = (1, 0, 0) ≡ (0, 1, 0), is 61 cm⁻¹, moving the atoms mostly along c, with 44% of its kinetic energy on O (32% on O1 and 12% on O2), 34% on V and 16% on Ca. A mode can be low because its atoms are heavy, so these shares needn't show which atom is held most loosely.", "At 600 K its phonons are strongly damped. Heat then also shifts their frequencies, which is left out, and can change the value by a third or more.", "A separate calculation of its harmonic spectrum, by frozen waves, found no imaginary mode at its own wavevectors.", "The remaining notes are on the crystal's structure and ground state.", "The crystal lies 19 meV per atom above another structure of this formula, one from our own calculations in space group P2_1/c."]}, "run_times": {"this_property": ["Drawing of randomly displaced supercells: 2 s on 4 vCPUs (AMD EPYC).", "r²SCAN single point, 60 runs: from 16 s (56 atoms, 4 k-points) to 62 s (70 atoms, 4 k-points) on 4 vCPUs (Intel Xeon), summing to 31 min.", "r²SCAN single point, 44 runs: from 4 s (56 atoms, 2×2×2 k-mesh) to 48 s (70 atoms, 2×2×2 k-mesh) on 16 vCPUs, summing to 8.6 min.", "r²SCAN DFPT permittivity and Born charges with their ground state (14 atoms, 48 k-points, further k-points of its own for the field's response): 12 s on 16 vCPUs (Intel Xeon).", "phono3py and FourPhonon, phonon Boltzmann transport with three-phonon scattering and randomly sampled four-phonon processes, after a fit of force constants to given forces (14 atoms, 630 three-phonon q-points): 5.6 min on 16 vCPUs (AMD EPYC).", "Together these used 5.9 vCPU-hours."]}}